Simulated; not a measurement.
{"formula": "C18H16N4O", "space_group": "C2/c", "property": "electric field gradients and quadrupole couplings", "method": {"name": "r²SCAN+rVV10", "program": "dft", "known_error": "In our tests on 74 crystals, 83 quadrupole couplings of various elements lay typically 10% from the measured ones, and within 25% four times in five, though small ones can be far off."}, "notes": ["The gradients are for atoms at rest. Vzz is the tensor's principal value of largest size. A coupling is the size of eQVzz/h, for the isotope's tabulated quadrupole moment Q (Stone, IAEA, INDC(NDS)-0833, 2021). A site's number counts its element's sites in the structure's order.", "Our tests had no ²H, and no ¹⁴N in a molecule. Where water or a CH₃, NH₃ or NH₄ group turns, a measured coupling is an average, and can be far smaller.", "The remaining notes are on the crystal's structure and ground state.", "In a crystal of molecules, the gap in r²SCAN+rVV10 was typically 35 to 45% narrower than by G₀W₀ in our tests."], "caution": "Some of these results are doubtful; see the notes after them.", "values": {"sites": {"C1": {"Vzz_1e21_V_per_m2": -1.83, "asymmetry": 0.31}, "C2": {"Vzz_1e21_V_per_m2": -2.54, "asymmetry": 0.22}, "C3": {"Vzz_1e21_V_per_m2": -2.46, "asymmetry": 0.71}, "C4": {"Vzz_1e21_V_per_m2": 2.8, "asymmetry": 0.24}, "C5": {"Vzz_1e21_V_per_m2": -3.01, "asymmetry": 0.2}, "C6": {"Vzz_1e21_V_per_m2": 2.96, "asymmetry": 0.06}, "C7": {"Vzz_1e21_V_per_m2": 2.5, "asymmetry": 0.26}, "C8": {"Vzz_1e21_V_per_m2": 2.52, "asymmetry": 0.39}, "C9": {"Vzz_1e21_V_per_m2": 2.82, "asymmetry": 0.04}, "H1": {"Vzz_1e21_V_per_m2": 3.21, "asymmetry": 0.12, "isotope": "2H", "quadrupole_coupling_size_MHz": 0.222, "highest_NQR_line_MHz": 0.173}, "H2": {"Vzz_1e21_V_per_m2": 2.97, "asymmetry": 0.09, "isotope": "2H", "quadrupole_coupling_size_MHz": 0.205, "highest_NQR_line_MHz": 0.159}, "H3": {"Vzz_1e21_V_per_m2": 2.62, "asymmetry": 0.11, "isotope": "2H", "quadrupole_coupling_size_MHz": 0.181, "highest_NQR_line_MHz": 0.141}, "H4": {"Vzz_1e21_V_per_m2": 2.82, "asymmetry": 0.08, "isotope": "2H", "quadrupole_coupling_size_MHz": 0.195, "highest_NQR_line_MHz": 0.15}, "H5": {"Vzz_1e21_V_per_m2": 2.97, "asymmetry": 0.1, "isotope": "2H", "quadrupole_coupling_size_MHz": 0.205, "highest_NQR_line_MHz": 0.159}, "H6": {"Vzz_1e21_V_per_m2": 2.88, "asymmetry": 0.07, "isotope": "2H", "quadrupole_coupling_size_MHz": 0.199, "highest_NQR_line_MHz": 0.153}, "H7": {"Vzz_1e21_V_per_m2": 2.89, "asymmetry": 0.08, "isotope": "2H", "quadrupole_coupling_size_MHz": 0.199, "highest_NQR_line_MHz": 0.153}, "H8": {"Vzz_1e21_V_per_m2": 2.87, "asymmetry": 0.07, "isotope": "2H", "quadrupole_coupling_size_MHz": 0.199, "highest_NQR_line_MHz": 0.153}, "O": {"Vzz_1e21_V_per_m2": -12.2, "asymmetry": 0.89, "isotope": "17O", "quadrupole_coupling_size_MHz": 7.57, "highest_NQR_line_MHz": 2.04}, "N1": {"Vzz_1e21_V_per_m2": -7.42, "asymmetry": 0.06, "Vzz_axis": "at 51° to its shortest bond (to C)", "isotope": "14N", "quadrupole_coupling_size_MHz": 3.67, "highest_NQR_line_MHz": 2.81}, "N2": {"Vzz_1e21_V_per_m2": -4.93, "asymmetry": 0.24, "Vzz_axis": "at 89° to its shortest bond (to C)", "isotope": "14N", "quadrupole_coupling_size_MHz": 2.44, "highest_NQR_line_MHz": 1.97}}}, "structure": {"cell": {"a": 20.37, "b": 9.306, "c": 8.223, "beta": 112.88}, "sites": [["C", "8f", 0.078, 0.1171, 0.0875], ["C", "8f", 0.0781, 0.3017, 0.9299], ["C", "8f", 0.1201, 0.0814, 0.9989], ["C", "8f", 0.1289, 0.2991, 0.6339], ["C", "8f", 0.1571, 0.215, 0.7854], ["C", "8f", 0.1655, 0.3123, 0.5235], ["C", "8f", 0.2222, 0.1458, 0.8256], ["C", "8f", 0.231, 0.2436, 0.5602], ["C", "8f", 0.2416, 0.3392, 0.2852], ["H", "8f", 0.0157, 0.3565, 0.1759], ["H", "8f", 0.0637, 0.0522, 0.1774], ["H", "8f", 0.0672, 0.4063, 0.8672], ["H", "8f", 0.0772, 0.3494, 0.5978], ["H", "8f", 0.1482, -0.0154, 0.9945], ["H", "8f", 0.1402, 0.3746, 0.4042], ["H", "8f", 0.191, 0.3943, 0.2486], ["H", "8f", 0.2448, 0.0811, 0.9441], ["O", "4e", 0, 0.4196, 0.25], ["N", "8f", 0.0525, 0.2546, 0.0444], ["N", "8f", 0.1197, 0.1998, 0.8974]], "relaxed_in": "r²SCAN+rVV10", "starting_structure": "a measured one from the Crystallography Open Database"}, "ground_state": {"method": "r²SCAN+rVV10", "program": "dft", "energy_above_hull_meV_per_atom": 193, "magnetic_order": "none"}, "notes_on_the_results": {"notes": ["By Löwdin's projections, N1's p orbital along the axis of Vzz holds 1.54 electrons, and the two across it 1.19 each on average; N2's p orbital along the axis of Vzz holds 1.46 electrons, and the two across it 1.20 each on average. These counts move charge from anions to cations, so they compare only between sites with like neighbours, and to about 0.03 electron. In our tests such counts followed large changes of a gradient, but not always those of about 10%.", "Where the asymmetry is near 1, Vzz's sign and axis say little.", "The remaining notes are on the crystal's structure and ground state.", "Its volume ends 7% smaller than in the measured structure from which it began. The calculation leaves out thermal and zero-point expansion."]}, "run_times": {"this_property": ["r²SCAN+rVV10 single point with electric field gradients (78 atoms, 60 k-points): 41 s on 16 vCPUs (Intel Xeon).", "r²SCAN+rVV10 single point (78 atoms, 60 k-points): 66 s on 16 vCPUs (Intel Xeon).", "Together these used 29 vCPU-minutes."]}}